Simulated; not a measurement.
{"step": "C2H2* → 2 CH*", "face": "Ru(10-15)", "about": "Part of a network of reactions for the thermal atomic layer deposition of Ru on itself. The slab was cut from the crystal at rev-vdW-DF2's lattice (a = 2.711, c = 4.276 Å), and is 7.2 Å thick, with its lowest 50% of atoms held. It has narrow (0001) terraces, between steps of both close-packed sorts. In rev-vdW-DF2's tests of this slab with Cl, CO and an adatom, a finer k-mesh than the energies' moved an energy of adsorption by up to 0.01 eV (0.6%), a wider cell (where the site was the same) by 0.01 eV (0.6%), and more held layers by 0.13 eV (7.0%), where the percentages are of those energies' mean size.", "method": "Plane-wave PAW DFT in our DFT code. rev-vdW-DF2 made the structures and vibrations, from starts that learned potentials proposed, and r²SCAN+rVV10, optB88-vdW and RPBE are single points on those structures. optB88-vdW is close kin to rev-vdW-DF2, so their agreement shows little, and RPBE has no dispersion, so it binds large fragments too weakly. A star marks what is adsorbed. Each fragment is alone in its cell on a clean face, where a film that grows is crowded and rough. Energies are electronic, with no zero-point energy unless they say so. The slab is Ru80, with its lowest 40 atoms held, in a cell of 1.35 nm² by 22.5 Å, with a dipole correction. Its k-mesh is 2×2 shifted for structures and 3×3 for energies, which are extrapolated from a Gaussian smearing of 0.2 eV. Each energy had a search for lower electronic states. rev-vdW-DF2's also tested for a magnet, and the other methods have spin only where it found one. Wavenumbers are with the slab held still, so by the reduced mass the stretch of a bond to one of its atoms is too low, by up to about half where that atom is much the lighter. Reactants and products are each at their lowest found, and apart, from runs that aren't among those timed here. Free molecules and solids were relaxed in rev-vdW-DF2 too, in cells and meshes of their own, and each method has one cutoff for them and the slab. Atoms count as bonded within 1.22 times the sum of their covalent radii plus 0.1 Å, and hollows of different stacking aren't told apart.", "search": "The learned potential PET-MAD began 18 scans and 40 guesses with the bonds half made, and refined the lowest, which it also tried at 24 other places. Another learned potential climbed from 32 copies of the lowest tops. DFT tried 4 of the lowest paths, and a lower one may exist. Moves between sites and conformers are taken to be faster than the step. One calculator jumped between all these structures, which is the likely cause of any warning on its trajectory's energy.", "known_errors": ["Against 15 barriers of small molecules on Ru, Rh, Ir and NiAl, derived from measurements (three are those of functionals that match molecular beams, one of them RPBE), the mean absolute error was 0.41 eV (46% of the mean size) in rev-vdW-DF2, 0.50 (55%) in r²SCAN+rVV10, 0.35 (39%) in optB88-vdW and 0.16 (18%) in RPBE. On average rev-vdW-DF2 put the 7 from the gas 0.56 eV (77%) too low, the 5 splittings on the surface 0.29 eV (31%) too low and the 3 recombinations 0.28 eV (22%) too high. In rev-vdW-DF2, 29 differences between them of over 0.2 eV (0.87 on average) were 58% off, and 86% had the right sign. So rev-vdW-DF2 missed our pass mark (0.2 eV and 25%, with differences under 50% off and 85% right in sign). RPBE met it. Trends between faces are barely tested. No measured case had a halogen, a precursor or a large ligand, or was on Mo or a silicide.", "A random 162 steps were searched again on PET-MAD alone, about three times as hard and from another seed. In rev-vdW-DF2 its top was over 0.1 eV lower (about 14% of a typical barrier) in 24, and that much higher in 11. Only 10 of the lower ones were converged saddles that lead to the products, and those were at most 0.5 eV lower.", "As a test of the program alone, VASP made r²SCAN+rVV10 single points on the same structures for 1099 steps of smaller fragments without spin. Its barriers differed from our DFT code's by a mean 0.004 eV (0.6% of their mean size), and by at most 0.03."], "outcome": "The top is a saddle that was converged on DFT's forces, with a negative curvature along its mode. DFT relaxations from its two sides gave the structures before and after it. Those could stop at 0.05 eV/Å, so either may be a shelf and no true minimum.", "top_above_the_reactants_eV": {"rev-vdW-DF2": 1.07, "r²SCAN+rVV10": 1.11, "optB88-vdW": 1.05, "RPBE": 1.04, "range": "0.07 eV, 7% of their mean size (0.06 eV without RPBE)"}, "top_above_the_free_molecule_eV": {"rev-vdW-DF2": -2.26, "r²SCAN+rVV10": -2.54, "optB88-vdW": -2.04, "RPBE": -1.41, "range": "1.13 eV, 55% of their mean size (0.50 eV without RPBE)", "signs": "agree"}, "reaction_energy_eV": {"rev-vdW-DF2": -0.38, "r²SCAN+rVV10": -0.45, "optB88-vdW": -0.31, "RPBE": -0.34, "range": "0.14 eV, 38% of their mean size (0.14 eV without RPBE)", "signs": "agree"}, "rates": {"about": "By transition-state theory, at kT/h over the highest in free energy of the top and the two sides, with no tunnelling, diffusion or count of equivalent paths. Where two fragments meet, a constant is per site, and is to be multiplied by both coverages. The adsorbate's atoms vibrate harmonically on a rigid slab, with imaginary modes and those under 50 cm⁻¹ raised to that, which understates the entropy of what is loosely bound.", "°C": [200, 300, 400], "forward": {"rev-vdW-DF2_zero_point_change_to_the_top_eV": -0.04, "rev-vdW-DF2_prefactor_over_the_top_at_300_°C_per_s": "7.3e+12", "log10_rate_constant_per_s": {"rev-vdW-DF2": [1.8, 3.8, 5.2], "r²SCAN+rVV10": [1.4, 3.4, 4.9], "optB88-vdW": [2.1, 4.0, 5.4], "RPBE": [2.1, 4.0, 5.4], "range": [0.7, 0.6, 0.5], "range_without_RPBE": [0.7, 0.6, 0.5]}}, "backward": {"rev-vdW-DF2_zero_point_change_to_the_top_eV": -0.01, "rev-vdW-DF2_prefactor_over_the_top_at_300_°C_per_s": "6.4e+12", "log10_rate_constant_per_s": {"rev-vdW-DF2": [-2.5, 0.2, 2.1], "r²SCAN+rVV10": [-3.7, -0.8, 1.3], "optB88-vdW": [-1.6, 0.9, 2.7], "RPBE": [-1.9, 0.7, 2.5], "range": [2.1, 1.7, 1.4], "range_without_RPBE": [2.1, 1.7, 1.4]}}, "from_the_gas": {"about": "Of an ideal gas that is trapped at every collision, and then either leaves or takes this step, on 15 sites a nm².", "collisions_per_site_and_s_at_10_Pa": [16000.0, 14000.0, 13000.0], "log10_chance_per_collision": {"rev-vdW-DF2": [0.0, 0.0, 0.0], "r²SCAN+rVV10": [0.0, 0.0, 0.0], "optB88-vdW": [0.0, 0.0, 0.0], "RPBE": [0.0, 0.0, 0.0], "range": [0.0, 0.0, 0.0], "range_without_RPBE": [0.0, 0.0, 0.0]}}}, "in_rev-vdW-DF2": {"apart": {"C2H2*": "C to 2 Ru; C to 3 Ru; H to 1 Ru", "CH*": "C to 4 Ru"}, "along_the_path": {"before": {"eV_against_the_top_on_the_structures_mesh": -1.09, "parting_C1–C3_Å": 1.43, "bonded": "C to 2 Ru; C to 3 Ru; H to 1 Ru"}, "top": {"eV_against_the_top_on_the_structures_mesh": 0.0, "parting_C1–C3_Å": 2.09, "bonded": "C to 2 Ru; C to 3 Ru"}, "after": {"eV_against_the_top_on_the_structures_mesh": -1.01, "parting_C1–C3_Å": 3.8, "bonded": "C to 3 Ru (×2)"}}, "at_the_top": {"bonds_to_the_slab_Å": {"C1–Ru(s)": [1.96, 1.96], "C3–Ru(s)": [2.04, 2.04, 2.08]}, "own_bonds_Å": {"C1–H2": 1.1, "C3–H4": 1.11}, "bader_charge_e": -0.84, "bader_charges_e": {"C1": -0.45, "H2": 0.07, "C3": -0.55, "H4": 0.08}, "work_function_eV": {"clean": 4.87, "with_it": 4.76}, "d_band_centre_of_the_bonded_atoms_when_clean_eV": -1.45, "largest_move_of_a_slab_atom_Å": 0.1, "wavenumbers_cm-1": "457i 291 385 400 482 600 644 661 720 822 2836 2986", "structure_Å": "C1 0.00 0.00 1.08; H2 -0.44 -0.05 2.09; C3 -1.77 -0.19 -0.01; H4 -2.18 -0.24 1.03; Ru(s) 1.02 -1.21 -0.08; Ru(s) 0.74 1.40 -0.08; Ru(s) -1.25 -1.54 -1.44; Ru(s) -1.55 1.24 -1.44; Ru(s) -3.72 -0.40 -0.69"}}, "notes": ["No barrier was sought between the gas and its adsorbed state."], "run_times": ["a search for a fragment's poses with the learned potential PET-MAD (84 atoms): 162 s on 16 vCPUs (AMD EPYC).", "a search for a step's saddles with the learned potential PET-MAD (84 atoms): 1,087 s on 16 vCPUs (Intel Xeon).", "rev-vdW-DF2 search for a saddle and its ends in our DFT code, with the learned potential PET-MAD choosing the steps, 2 runs (84 atoms): 878 to 1,130 s each on 16 vCPUs (AMD EPYC, Intel Xeon).", "rev-vdW-DF2 relaxation of a slab in our DFT code (80 atoms): 45 s on 16 vCPUs (AMD EPYC).", "rev-vdW-DF2 single point on a slab in our DFT code, with a search for lower electronic states, 3 runs (80 to 84 atoms): 29 to 524 s each on 16 vCPUs (AMD EPYC, Intel Xeon).", "r²SCAN+rVV10 single point on a slab in our DFT code, with a search for lower electronic states, 2 runs (80 to 84 atoms): 156 to 589 s each on 16 vCPUs (AMD EPYC, Intel Xeon).", "optB88-vdW single point on a slab in our DFT code, with a search for lower electronic states, 2 runs (80 to 84 atoms): 54 to 66 s each on 16 vCPUs (AMD EPYC).", "RPBE single point on a slab in our DFT code, with a search for lower electronic states, 2 runs (80 to 84 atoms): 37 to 53 s each on 16 vCPUs (AMD EPYC).", "searches for saddles and their ends with a learned potential, and not DFT (84 atoms): 23 s on one shared H100.", "rev-vdW-DF2 force constants of an adsorbate by finite differences in our DFT code (84 atoms): 885 s on 16 vCPUs (Intel Xeon)."]}